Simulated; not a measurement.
{"formula": "InGaO3", "space_group": "P6_3/mmc", "property": "an insulator's quasiparticle gap, as photoemission measures it", "method": {"name": "G₀W₀, starting from the crystal as relaxed in r²SCAN", "program": "dft", "settings": {"start": "HSE06"}, "as_run": ["G₀W₀ from HSE06, by the DFT code, on the structure that r²SCAN relaxed in the DFT code, with the screening's full dependence on frequency and without spin–orbit coupling or phonons."], "by_quantity": ["band gap, least direct gap: G₀W₀ from HSE06"], "in_general": "One step of many-body perturbation theory corrects a starting functional's band edges for screened exchange and correlation. Excitons, phonons and spin–orbit coupling, which usually lower absorption edges, are left out. Started from r²SCAN it averaged 0.1 eV above 24 simple solids' measured gaps, and started from HSE06 0.3, scattering by 0.2. From r²SCAN, shallow filled d levels left gaps too narrow, by 1.4 eV in CuCl and 0.5 in ZnO, probably partly because our basis is incomplete. The DFT code calculates the quasiparticle levels. Our own scripts extrapolate them in plane waves and k-points, interpolate the corrections onto the crystal's denser bands, and for heavy atoms may estimate spin–orbit coupling from its effect in r²SCAN."}, "notes": ["G₀W₀ from HSE06, by the DFT code, on the structure that r²SCAN relaxed in the DFT code, with the screening's full dependence on frequency and without spin–orbit coupling or phonons."], "caution": "Some of these results are doubtful; see the notes after them.", "structure": {"cell": {"a": 3.321, "c": 12.045}, "sites": [["In", "2a", 0, 0, 0], ["Ga", "2c", "1/3", "2/3", 0.25], ["O", "2b", 0, 0, 0.25], ["O", "4f", "1/3", "2/3", 0.0875]], "relaxed_in": "r²SCAN", "starting_structure": "a measured one from the Crystallography Open Database"}, "values": {"band_gap_by_G₀W₀_from_HSE06_in_eV": 4.21, "least_direct_gap_by_G₀W₀_from_HSE06_in_eV": 4.48, "excess_of_the_least_direct_gap_over_the_band_gap_by_G₀W₀_from_HSE06_in_eV": 0.28}, "notes_on_the_results": {"notes": ["Band gap by G₀W₀: 4.21 eV, indirect, from a point near k = (0.25, 0, 0) to Γ. The least direct gap is 4.48 eV, at Γ. Here k is in the reciprocal axes of the conventional cell.", "In HSE06, G₀W₀'s two edge states lie 3.28 eV apart. With bare exact exchange in place of HSE06's exchange and correlation they would lie 11.5 eV apart, so screening takes back 7.3 eV. The quasiparticles' weights Z are 0.79 at the top and 0.86 at the bottom.", "Convergence: 72 k-points, with the screening and the empty bands cut off at 100 eV, give an unconverged 3.75 eV. Extrapolating the mesh, from 50 and 72 points, changes that by +0.01 eV. Extrapolating the basis, by runs with harder PAW files and cutoffs of up to 260 eV on a coarser mesh, from r²SCAN, and by a remainder that is fitted to higher cutoffs in small cells, changes it by +0.45 eV. An edge lies between the mesh's points, where the correction is interpolated. The numerical error is about ±0.08 eV, mostly from the basis.", "Spin–orbit coupling changes r²SCAN's gap by under 0.02 eV."], "on_the_method": {"caveats": ["An edge lies between the mesh's points, where the correction is interpolated. The numerical error is about ±0.08 eV, mostly from the basis."], "uncertainty_of_the_calculation": {"band gap": "0.08 eV"}}}, "run_times": {"this_calculation": ["G₀W₀@HSE06 quasiparticle energies with their ground state, 2 runs (10 atoms, 305 bands, 100 eV screening cutoff): 53 s (50 k-points) and 79 s (72 k-points) on 4 vCPUs (Intel Xeon).", "G₀W₀@r²SCAN quasiparticle energies with their ground state, 4 runs (10 atoms, 12 k-points): from 9 s (305 bands, 100 eV screening cutoff) to 65 s (1,155 bands, 260 eV screening cutoff) on 4 vCPUs (Intel Xeon), summing to 2.0 min.", "r²SCAN single point with band energies, 2 runs (10 atoms, 98 k-points): 6 s (bands at 18 k-points) and 9 s (bands at 2 k-points) on 4 vCPUs.", "r²SCAN+SOC single point with band energies (10 atoms, 98 k-points, with a search for the band edges over many further k-points): 9 s on 4 vCPUs (Intel Xeon 6975P-C).", "Together these used 18 vCPU-minutes."]}}